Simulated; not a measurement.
{"material": "Im-3m Nb(110) on P6/mmm YGa₂(10-11)", "family": "joints between two conductors", "design": {"substrate": "YGa2", "film": "Nb", "fit": 1}, "method": "One abrupt interface between two stoichiometric slabs in vacuum, at 0 K, with the film strained to the substrate. Indices are on the axes of each space group's standard setting. Each crystal was relaxed beforehand in r²SCAN+rVV10 in VASP. The learned potential PET-MAD ranked its faces and endings, and with D3 chose the arrangement, and but for magnetic metals and some other magnets set the film's thinning and inner displacements and each slab's far face, which DFT holds as they are. r²SCAN+rVV10 in our DFT code (PAW, 480 eV, dipole correction) relaxed up to 6 Å on each side of the interface, and the same atoms of each slab alone, for up to three pairs of endings. The values are those of the pair with the highest work of separation less the cost of its two cuts, which is the potential's less what the bare slabs gain in DFT.", "check_against_measurements": {"summary": "The works were compared with published values for 30 pairs. The 6 pairs of solid elements, whose values rest on estimated surface energies, were 0.27 J/m² off (root mean square), but the 24 of a metal on a carbide, nitride or boride, mostly measured as liquid drops and then raised by 28% (the median by which the solid metals' calculated surface energies exceed their liquids' measured surface tensions), were 1.3 J/m² too high on average, and their differences hardly beat predicting none (1.15 against 1.26 J/m²). The work functions of 41 faces, nearly all of elements, were 0.31 eV off, and 0.11 eV too low on average. Works between other compounds, and the distance, are unchecked. About a fifth of the library was added after this comparison: most of its magnets, ordered alloys and semimetals, every crystal of over 24 atoms, and those with Pr, Nd or a noble gas.", "properties": {"work of separation": {"bar": "missed, with an error in a change of 1.18 J/m², against a bar of 0.45 and 1.44 for predicting no change", "least_change_taken_as_resolved": "1.45 J/m²"}, "contact potential": {"bar": "missed, with an error in a change of 0.41 eV, against a bar of 0.30 and 0.82 for predicting no change", "least_change_taken_as_resolved": "0.45 eV"}}}, "warnings": ["Nothing tests how far the two crystals would react in time, or whether this interface could be grown. Other faces, endings or oxygen contents can give very different values."], "substrate": {"formula": "YGa2", "space_group": "P6/mmm", "lattice_lengths_A": [4.164, 4.164, 4.111], "face": "(10-11)", "cells_in_the_ending": 1, "outer_planes_before_relaxing": "Ga, Y at 0.5 Å, Ga at 0.9 Å, Ga at 2.7 Å", "on_the_relaxed_bare_face": "each element's outermost atom lies at a depth of 0.0 Å for Ga and 0.4 Å for Y", "bare_work_function_eV": 4.16}, "film": {"formula": "Nb", "space_group": "Im-3m", "lattice_lengths_A": [3.294, 3.294, 3.294], "face": "(110)", "cells_in_the_ending": 1, "outer_planes_before_relaxing": "Nb, Nb at 2.3 Å", "note": "The lattice lengths are the unstrained crystal's, and the bare levels the strained film's.", "bare_work_function_eV": 4.68}, "fit": "6 cells of Nb(110) on 2 of YGa₂(10-11), with [1-1-1] along [11-2-3], in 45.5 Å² and 60 atoms; the film is strained by +2.5% and −3.6% in the plane and +0.7% along its normal", "values": {"work_of_separation_J_per_m2": 3.06, "shortest_distance_across_A": 2.67, "contact_potential_eV": 0.53}, "standard_errors": {}, "definitions": {"work_of_separation_J_per_m2": "The energy to part the interface into two relaxed slabs, with the film still strained.", "shortest_distance_across_A": "The shortest distance between an atom of the substrate and one of the film.", "contact_potential_eV": "The film's work function less the substrate's, on the bare faces that join."}, "search": ["the learned potential PET-MAD, with D3's dispersion, relaxed 32 placings, and has a work of separation of 3.14 J/m² for this one", "YGa₂ ends, before relaxing and in one cell of its face, in Ga, Y at 0.5 Å, Ga at 0.9 Å, Ga at 2.7 Å"], "other_endings": [], "bonding": "shortest distance across 2.67 Å (Nb–Ga, the film's atom first); contacts within 1.17 times their covalent radii and 0.7 Å of both atoms' shortest: Nb–Ga 22.0 per nm² at 2.67–3.15 Å, Nb–Y 8.8 per nm² at 3.04–3.39 Å", "structure": {"cell_A": [[-2.082, 5.468, 0.0], [-6.246, -5.468, 0.0], [0.0, 0.0, 38.4]], "symbols": "Ga Y Ga Ga Y Ga Ga Y Ga Ga Y Ga Ga Y Ga Ga Y Ga Ga Y Ga Ga Y Ga Ga Y Ga Ga Y Ga Nb Nb Nb Nb Nb Nb Nb Nb Nb Nb Nb Nb Nb Nb Nb Nb Nb Nb Nb Nb Nb Nb Nb Nb Nb Nb Nb Nb Nb Nb", "substrate_atoms": 30, "positions_from_the_learned_potential_A": [[-2.09, 3.34, 7.67], [-6.26, -4.15, 8.07], [-6.26, -0.99, 8.32], [-2.09, 0.6, 10.25], [-2.08, 3.81, 10.76], [-6.25, -4.03, 11.18], [-6.25, -2.42, 12.97], [-2.08, 0.71, 13.42], [-2.08, 3.84, 13.87], [-2.12, 5.39, 15.7], [-6.26, -2.36, 16.18], [-2.07, 0.92, 16.62], [-2.05, 2.14, 18.89], [-4.17, -0.03, 18.71], [-6.16, -2.16, 19.35], [-4.17, -2.13, 7.67], [-4.17, 1.32, 8.07], [-2.09, -0.99, 8.32], [-6.25, 0.6, 10.25], [-4.16, -1.66, 10.76], [-4.17, 1.44, 11.18], [-4.16, 3.05, 12.97], [-6.25, 0.71, 13.42], [-4.16, -1.63, 13.87], [-4.12, -0.05, 15.69], [-4.15, 3.11, 16.18], [-6.25, 0.82, 16.43], [-4.18, -3.22, 18.36], [-8.28, -0.04, 18.7], [-4.23, 3.27, 19.24], [-6.15, 1.85, 30.73], [-3.2, -2.25, 28.49], [-6.15, 1.85, 26.14], [-3.23, -2.27, 23.76], [-4.09, -3.58, 21.16], [-5.11, -0.88, 30.73], [-4.24, 0.49, 28.49], [-5.11, -0.88, 26.14], [-4.26, 0.49, 23.82], [-5.17, -0.86, 21.55], [-2.33, -0.88, 30.73], [-1.47, 0.49, 28.49], [-2.33, -0.88, 26.14], [-1.47, 0.47, 23.84], [-2.34, -0.86, 21.52], [-7.89, -0.88, 30.73], [-7.02, 0.49, 28.49], [-7.88, -0.88, 26.14], [-7.02, 0.49, 23.76], [-7.89, -1.02, 21.53], [-3.38, 1.85, 30.73], [-2.51, 3.22, 28.49], [-3.37, 1.85, 26.14], [-2.52, 3.2, 23.79], [-3.42, 1.79, 21.46], [-6.85, -3.62, 30.73], [-5.98, -2.25, 28.49], [-6.84, -3.61, 26.14], [-5.98, -2.27, 23.77], [-6.87, -3.77, 21.47]], "relaxed_positions_A": [[-2.09, 3.34, 7.67], [-6.26, -4.15, 8.07], [-6.26, -0.99, 8.32], [-2.09, 0.6, 10.25], [-2.08, 3.81, 10.76], [-6.25, -4.03, 11.18], [-6.25, -2.42, 12.97], [-2.08, 0.71, 13.42], [-2.08, 3.84, 13.87], [-2.1, 5.43, 15.67], [-6.25, -2.36, 16.18], [-2.06, 0.86, 16.62], [-2.04, 2.19, 18.82], [-4.16, -0.03, 18.73], [-6.16, -2.18, 19.4], [-4.17, -2.13, 7.67], [-4.17, 1.32, 8.07], [-2.09, -0.99, 8.32], [-6.25, 0.6, 10.25], [-4.16, -1.66, 10.76], [-4.17, 1.44, 11.18], [-4.16, 3.05, 12.97], [-6.25, 0.71, 13.42], [-4.16, -1.63, 13.87], [-4.12, -0.05, 15.69], [-4.14, 3.11, 16.18], [-6.24, 0.79, 16.49], [-4.16, -3.2, 18.39], [-8.27, -0.04, 18.72], [-4.2, 3.28, 19.28], [-6.2, 1.83, 30.77], [-3.25, -2.27, 28.53], [-6.2, 1.83, 26.17], [-3.26, -2.29, 23.83], [-4.12, -3.61, 21.25], [-5.16, -0.91, 30.77], [-4.29, 0.46, 28.53], [-5.16, -0.9, 26.17], [-4.29, 0.47, 23.87], [-5.17, -0.87, 21.59], [-2.38, -0.91, 30.77], [-1.52, 0.46, 28.53], [-2.38, -0.9, 26.17], [-1.53, 0.46, 23.88], [-2.39, -0.86, 21.58], [-7.94, -0.91, 30.77], [-7.07, 0.46, 28.53], [-7.93, -0.9, 26.17], [-7.06, 0.47, 23.83], [-7.92, -0.96, 21.59], [-3.43, 1.83, 30.77], [-2.56, 3.2, 28.53], [-3.42, 1.83, 26.17], [-2.56, 3.2, 23.83], [-3.45, 1.79, 21.49], [-6.9, -3.64, 30.77], [-6.03, -2.27, 28.53], [-6.89, -3.64, 26.17], [-6.0, -2.29, 23.84], [-6.91, -3.77, 21.52]], "largest_force_eV_per_A": 0.045}, "run_times": ["structure search with the learned potential PET-MAD and D3 (60 atoms): 102 s on 16 vCPUs (Intel Xeon).", "r²SCAN+rVV10 relaxation of a slab in our DFT code, 3 runs (30 to 60 atoms): 17 to 98 s each on 16 vCPUs (AMD EPYC, Intel Xeon).", "r²SCAN+rVV10 single point of a slab in our DFT code, 3 runs (30 to 60 atoms): 19 to 89 s each on 16 vCPUs (AMD EPYC)."]}